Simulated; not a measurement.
{"formula": "CeO2", "space_group": "Fm-3m", "property": "relaxed structure and ground state", "method": {"name": "BLYP", "program": "dft", "in_general": "The crystal is relaxed with density functional theory in a plane-wave PAW code, using BLYP, a GGA functional, with spin. DFT starts from a learned potential's guess (PET-MAD or PET-OMat) where that lies near the starting structure, and from the starting structure too where the guess goes far. A few collinear magnetic orders are tried wherever a moment survives, and the relaxation keeps the starting symmetry unless such an order lowers it. All this is at 0 K, for perfectly ordered crystals, without zero-point energy, spin–orbit coupling, a Hubbard U or long-range dispersion forces."}, "structure": {"cell": {"a": 5.536}, "sites": [["Ce", "4a", 0, 0, 0], ["O", "8c", 0.25, 0.25, 0.25]], "relaxed_in": "BLYP", "starting_structure": "a measured one from the Crystallography Open Database", "before_relaxation": {"space_group": "Fm-3m", "cell": {"a": 5.41}, "sites": [["Ce", "4a", 0, 0, 0], ["O", "8c", 0.25, 0.25, 0.25]]}}, "values": {"volume_Å3_per_atom": 14.14, "density_g_per_cm3": 6.74, "formation_energy_eV_per_atom": -3.569, "band_gap_eV": 1.77, "least_direct_gap_eV": 1.85, "magnetic_order": "none"}, "measured": ["Measured at 295 K: a = 5.410 Å (Artini et al., Inorganic Chemistry, 2015; COD 4343161). The relaxed volume is 7.2% larger."], "notes_on_the_results": {"notes": ["Relaxed CeO₂: space group Fm-3m, 3 atoms in the primitive cell, 14.14 Å³ per atom, 6.74 g/cm³", "Neighbours: Ce has 8 O at 2.40 Å [CeO₈ cube]. O has 4 Ce at 2.40 Å. The shortest Ce–Ce distance is 3.91 Å.", "Formation energy: −3.569 eV per atom, from fcc Ce (space group Fm-3m) and O₂ molecules.", "Magnetism: no moments survive from a start with parallel spins.", "Band gap (BLYP): 1.77 eV, indirect, from a point near k = (0.53, 0.53, 0) to L. The least direct gap is 1.85 eV, at a point near k = (0.56, 0.56, 0). Here k is in the reciprocal axes of the conventional cell."]}, "run_times": {"this_calculation": ["BLYP single point, 2 runs (3 atoms): 4 s (1,024 k-points) and 6 s (6×6×6 k-mesh, spin-polarised) on 4 vCPUs (Intel Xeon).", "BLYP relaxation (3 atoms, 6×6×6 k-mesh, 5 steps): 5 s on 4 vCPUs (Intel Xeon).", "BLYP single point with band energies, 2 runs (3 atoms, 6×6×6 k-mesh): 1 s (bands at 69 k-points) and 1 s (bands at 22 k-points) on 4 vCPUs (Intel Xeon).", "Together these used 68 vCPU-seconds."]}}